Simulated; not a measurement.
{"formula": "Cu2InTe3", "space_group": "Cc", "property": "Bader charges", "method": {"name": "r²SCAN+rVV10, with Bader's analysis of the density", "program": "our DFT code", "known_error": "In our tests on over 100 crystals, our DFT code's and VASP's mean charges of an element differed by 0.01 e in the median, and by about 0.3 e at most, in perchlorates, where our DFT code's match a calculation with all the electrons."}, "notes": ["Sites are numbered by element in the order of the structure's list, and are given only where an element's atoms differ by 0.05 e or more.", "A Bader charge is not an oxidation state: in a salt it's usually smaller, and in an alloy it also counts how the atoms share the space.", "Our own script averages the atoms' charges, and gives any maximum of the density on a bond between two like atoms of a non-metal or metalloid to those atoms.", "Electrons between the atoms, as in an electride, count as an atom's unless the density has a maximum there.", "The values leave out spin–orbit coupling."], "structure": {"cell": {"a": 7.455, "b": 12.856, "c": 7.387, "beta": 109.31}, "sites": [["Cu", "4a", 0, 0.0818, 0], ["Cu", "4a", 0.01, 0.2466, 0.5007], ["In", "4a", 0.0138, 0.41, 0.014], ["Te", "4a", 0.3637, 0.0957, 0.1101], ["Te", "4a", 0.3695, 0.2663, 0.6372], ["Te", "4a", 0.4096, 0.4168, 0.1373]], "relaxed_in": "r²SCAN+rVV10", "starting_structure": "a calculated one from the Alexandria database"}, "values": {"mean_charges_e": {"Cu": 0.22, "In": 0.77, "Te": -0.4}, "charges_of_unlike_sites_e": {"Te1": -0.46, "Te2": -0.38, "Te3": -0.37}, "mean_basin_volumes_Å3": {"Cu": 16.7, "In": 24.2, "Te": 36.5}}, "ground_state": {"method": "r²SCAN+rVV10", "program": "our DFT code", "energy_above_hull_meV_per_atom": 2, "magnetic_order": "none"}, "run_times": {"this_property": ["Our DFT code, r²SCAN+rVV10 single point with Bader charges (12 atoms, 288 k-points): 57 s on 16 vCPUs (Intel Xeon)."]}}